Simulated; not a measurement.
{"formula": "CsRbTl2F4", "space_group": "P2/m", "property": "effective masses", "method": {"name": "r²SCAN without spin–orbit coupling or phonons, as the bare bands' conductivity masses, averaged over each edge's carriers at 300 K", "program": "The DFT code and BoltzTraP2 26.3.1"}, "notes": ["A carrier's mass is the harmonic mean over directions.", "The distance to the next band is the least at one k-point, among the states within 0.1 eV of the edge.", "Spin–orbit coupling on its heavy atoms can change the masses markedly.", "Coordinates of k are in the reciprocal axes of the conventional cell.", "The remaining notes are on the crystal's structure and ground state.", "Without spin–orbit coupling, the gap in r²SCAN of a halide of Tl or Pb is typically about 10% too narrow.", "With spin–orbit coupling a gap in r²SCAN is usually too narrow, so it needn't be nearer the real one than the gap without."], "caution": "Some of these results are doubtful; see the notes after them.", "values": {"electron_mass_mₑ": 0.49, "electron_masses_by_direction_mₑ": {"at 7° from the normal to the ab plane": 0.42, "along b": 0.51, "at 7° from a": 0.57}, "electron_density_of_states_mass_mₑ": 0.53, "effective_density_of_conduction_states_at_300_K_per_cm3": 9.7e+18, "conduction_bottom_at": "zone-boundary point k = (0, 0, 0.5)", "distance_to_the_next_conduction_band_eV": 0.18, "hole_mass_mₑ": 3.3, "hole_masses_by_direction_mₑ": {"along b": 2.1, "at 2° from [10−1]": 3.2, "at 2° from [101]": 9.0}, "hole_density_of_states_mass_mₑ": 4.2, "effective_density_of_valence_states_at_300_K_per_cm3": 2.1e+20, "valence_top_at": "zone-boundary point k = (0.5, 0.5, 0)", "distance_to_the_next_valence_band_eV": 0.42}, "structure": {"cell": {"a": 6.965, "b": 4.02, "c": 7.004, "beta": 109.34}, "sites": [["Cs", "1a", 0, 0, 0], ["Rb", "1e", 0.5, 0.5, 0], ["Tl", "1f", 0, 0.5, 0.5], ["Tl", "1g", 0.5, 0, 0.5], ["F", "2m", 0.2555, 0, 0.7436], ["F", "2n", 0.2623, 0.5, 0.2631]], "relaxed_in": "r²SCAN", "starting_structure": "a calculated one from the Alexandria database"}, "ground_state": {"method": "r²SCAN", "program": "dft", "energy_above_hull_meV_per_atom": 42, "magnetic_order": "none"}, "notes_on_the_results": {"on_the_method": {"known_error": "We have no test on bands as narrow as its holes', whose masses depend strongly on the functional, and whose real carriers often hop as small polarons."}}, "run_times": {"this_property": ["r²SCAN single point with band energies, 2 runs (8 atoms, 54 k-points): 10 s (bands at 14 k-points) and 12 s (bands at 78 k-points) on 4 vCPUs (Intel Xeon).", "r²SCAN single point with band energies, 4 runs (8 atoms, 54 k-points): from 6 s (bands at 277 k-points) to 15 s (bands at 320 k-points) on 16 vCPUs (Intel Xeon), summing to 38 s.", "BoltzTraP2, band interpolation and Boltzmann transport (8 atoms, 4 bands, 595 irreducible k-points): 34 s on 4 vCPUs (AMD EPYC).", "Together these used 14 vCPU-minutes."]}}